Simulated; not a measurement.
{"formula": "PbI2", "space_group": "P3m1", "property": "refractive index and optical absorption", "method": {"name": "r²SCAN+rVV10 by independent particles, moved to HSE06's gap, without excitons, local fields, phonons or spin–orbit coupling", "program": "dft", "known_error": "In our tests on 54 crystals with direct gaps over 1.2 eV, it missed the refractive index measured below the gap by 3% on average, while Abbe numbers were about a quarter too high, and absorption near the edge was often only half the measured."}, "notes": ["Local fields would lower the index and the absorption most for light polarised perpendicular to its layers. In our tests on four layered semiconductors, that index less the one within the layers was 0.2 to 0.6 too high, so a large birefringence may be half the real one, and a small one many times too small or of the wrong sign. If p, d or f levels of Pb and I form a band edge, spin–orbit coupling mixes them, which can brighten a weak or forbidden transition, though not one that parity forbids, and can shrink the spread between polarisations.", "The onsets share the error of HSE06's gap. In our tests on ten halides of Tl or Pb, HSE06 without spin–orbit coupling missed the measured gap by 0.3 eV on average, either way.", "In our tests on five halides of Tl or Pb, HSE06's gap with the coupling was 0.4 to 1.0 eV narrower than the measured one.", "The remaining notes are on the crystal's structure and ground state.", "Without spin–orbit coupling, the gap in r²SCAN+rVV10 of a halide of Tl or Pb is typically about 10% too narrow.", "With spin–orbit coupling a gap in r²SCAN+rVV10 is usually too narrow, so it needn't be nearer the real one than the gap without."], "caution": "Some of these results are doubtful; see the notes after them.", "structure": {"cell": {"a": 4.56, "c": 21.182}, "sites": [["Pb", "1a", 0, 0, 0], ["Pb", "1a", 0, 0, 0.3329], ["Pb", "1b", "1/3", "2/3", 0.6665], ["I", "1a", 0, 0, 0.5776], ["I", "1b", "1/3", "2/3", 0.244], ["I", "1b", "1/3", "2/3", 0.9112], ["I", "1c", "2/3", "1/3", 0.0888], ["I", "1c", "2/3", "1/3", 0.4217], ["I", "1c", "2/3", "1/3", 0.7553]], "relaxed_in": "r²SCAN+rVV10", "starting_structure": "a measured one from the Crystallography Open Database"}, "values": {"refractive_index_at_long_wavelengths": 2.46, "electronic_permittivity": 6.05, "refractive_index_at_589_nm": 2.66, "refractive_index_at_589_nm_by_polarisation": {"across c": 2.68, "along c": 2.62}, "birefringence_at_long_wavelengths": 0.04, "birefringence_at_589_nm": 0.058, "abbe_number": 9.7, "onset_of_direct_absorption_at_1_per_μm_eV": 3.26, "onset_above_band_gap_eV": 0.32, "onset_of_direct_absorption_at_10_per_μm_eV": 3.71, "direct_absorption_at_589_nm_per_μm": 0, "efficiency_of_an_ideal_solar_cell_0.5_μm_thick_by_direct_absorption_percent": 3.0}, "measured": ["Measured on PbI2 (P-3m1): electronic permittivity 6.1 (in the basal plane, infrared reflectivity).", "Measured on PbI2 (2H, P-3m1): electronic permittivity 6.1 (in the basal plane).", "Measured on PbI2 (P-3m1): electronic permittivity 5.9 (along c, infrared reflectivity).", "Measured on PbI2 (P-3m1): refractive index 2.7.", "Measured on PbI2 (P-3m1): refractive index 2.8 (at 589 nm, in the basal plane).", "Measured on PbI2 (P-3m1): refractive index 2.13 (at 589 nm, along c)."], "ground_state": {"method": "r²SCAN+rVV10", "program": "dft", "energy_above_hull_meV_per_atom": 0, "magnetic_order": "none"}, "notes_on_the_results": {"notes": ["Every transition is moved up by 0.35 eV, which makes the least direct gap 2.94 eV, as in HSE06. That is also its band gap.", "The transition across r²SCAN+rVV10's least direct gap, at A, is weak: its Kane energy 2|p|²/m is 0.80 eV, as a mean over polarisations (0.00 across c and 2.4 along c). The first transition at that point whose mean Kane energy is 1 eV or more lies 0.81 eV higher.", "Direct absorption that is under 1 per μm, but can still matter in a thick piece, begins at the least direct gap of 2.94 eV.", "Some polarisation reaches 1 per μm at 3.02 eV, and at 3.40 eV all of them do, a spread of 0.39 eV. By axis, it is first reached at 3.40 eV across c and 3.02 eV along c.", "Up to 10 eV, the mean ε₂, smoothed by 0.1 eV, has peaks of 18 at 4.9 eV, 1.6 at 7.3 eV and 5.0 at 8.4 eV.", "Sunlight (AM1.5G) offers 2.2 mA/cm² above the band gap of 2.94 eV, of which a film 500 nm thick on a mirror, with no reflection at its front, absorbs 1.3. With only the radiative loss of a perfect absorber with that gap, a film's efficiency would be 3.0%.", "Spin–orbit coupling, which is left out, narrows the least direct gap by 0.89 eV, and may move the onsets by as much. The absorption at 589 nm could then be much stronger. The Abbe number would be lower, with the edge so near to blue light. A solar cell's efficiency could be far from this one."]}, "run_times": {"this_property": ["HSE06 single point with band energies (9 atoms, 36 k-points, bands at 3 k-points): 39 s on 16 vCPUs (AMD EPYC).", "r²SCAN+rVV10 single point with independent-particle optics (9 atoms, 72 k-points, 136 bands, k·p interpolation between the k-points): 67 s on 4 vCPUs (AMD EPYC).", "r²SCAN+rVV10 single point with independent-particle optics (9 atoms, 72 k-points, 1 k-point for the optics, 25 empty bands): 38 s on 4 vCPUs (AMD EPYC).", "Together these used 17 vCPU-minutes."]}}